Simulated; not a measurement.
{"formula": "AgAu6Sn", "space_group": "Amm2", "property": "Mössbauer parameters", "of": {"nucleus": "197Au"}, "method": {"name": "r²SCAN", "program": "dft", "known_error": "Those of linear gold(I) were 11 to 38% too small, and those of square-planar gold(III) up to 1.9 mm/s off, most of all where the measured one is near zero."}, "notes": ["Spin–orbit coupling is left out, which can move the gradients at and beside Au and Sn. In our tests it moved some heavy elements' by next to nothing, and Bi's in Bi₂Se₃ by over half."], "caution": "Some of these results are doubtful; see the notes after them.", "values": {"sites": {"Au1": {"isomer_shift_mm_per_s": null, "quadrupole_splitting_mm_per_s": -0.56, "Vzz_1e21_V_per_m2": -4.76, "asymmetry": 0.8, "Vzz_axis": "along b"}, "Au2": {"isomer_shift_mm_per_s": null, "quadrupole_splitting_mm_per_s": -0.15, "Vzz_1e21_V_per_m2": -1.36, "asymmetry": 0.47, "Vzz_axis": "along a"}, "Au3": {"isomer_shift_mm_per_s": null, "quadrupole_splitting_mm_per_s": -0.62, "Vzz_1e21_V_per_m2": -5.55, "asymmetry": 0.6, "Vzz_axis": "at 65° to its shortest bond (to Ag)"}, "Au4": {"isomer_shift_mm_per_s": null, "quadrupole_splitting_mm_per_s": 0.85, "Vzz_1e21_V_per_m2": 8.0, "asymmetry": 0.17, "Vzz_axis": "towards a neighbouring Sn"}}}, "structure": {"cell": {"a": 4.273, "b": 8.045, "c": 8.458}, "sites": [["Ag", "2a", 0, 0, 0], ["Au", "2a", 0, 0, 0.4843], ["Au", "2b", 0.5, 0, 0.2388], ["Au", "4d", 0, 0.2509, 0.2406], ["Au", "4e", 0.5, 0.2446, 0.9858], ["Sn", "2b", 0.5, 0, 0.7328]], "relaxed_in": "r²SCAN", "starting_structure": "a calculated one from the Alexandria database"}, "ground_state": {"method": "r²SCAN", "program": "dft", "energy_above_hull_meV_per_atom": 53, "magnetic_order": "none"}, "notes_on_the_results": {"notes": ["The parameters are for atoms at rest. Velocities are for the γ ray of 77.3 keV. The splitting has the sign of eQVzz, for the ground level's tabulated quadrupole moment Q of +547 mb (Stone, IAEA, INDC(NDS)-0833, 2021). A site's number counts its element's sites in the structure's order.", "At Au1 the isomer shift comes out as −0.74 mm/s.", "At Au2 the isomer shift comes out as −0.55 mm/s.", "At Au2, a coarser mesh of k-points changes the quadrupole splitting by 0.02 mm/s.", "At Au3 the isomer shift comes out as 0.00 mm/s.", "At Au4 the isomer shift comes out as −0.05 mm/s.", "By Löwdin's projections in the DFT code, Au1's d orbitals hold 9.76 electrons, and dxy + dx²−y² − (dxz + dyz)/2 − dz² is −0.02, with z along the axis of Vzz; Au3's d orbitals hold 9.75 electrons, and dxy + dx²−y² − (dxz + dyz)/2 − dz² is −0.02, with z along the axis of Vzz; Au4's d orbitals hold 9.75 electrons, and dxy + dx²−y² − (dxz + dyz)/2 − dz² is +0.05, with z along the axis of Vzz. These counts move charge from anions to cations, so they compare only between sites with like neighbours, and to about 0.03 electron. A positive imbalance makes Vzz more positive, but uneven p orbitals, which aren't counted, often outweigh it.", "The isomer shift is against a source in Pt, from the density at the nucleus by a straight line that is fitted to the measured shifts of 12 sites. It misses those by nearly a fifth of their range, so the shift isn't given as a value.", "The remaining notes are on the crystal's structure and ground state.", "Another structure of this formula, one from Alexandria in space group P-6m2, lies 22 meV per atom below the crystal."]}, "run_times": {"this_property": ["r²SCAN single point with electric field gradients (8 atoms, 2,600 k-points): 2.1 min on 4 vCPUs (Intel Xeon).", "r²SCAN single point with electric field gradients on a coarser k-mesh as a check (8 atoms, 1,296 k-points): 3.1 min on 4 vCPUs (Intel Xeon).", "r²SCAN single point (8 atoms, 588 k-points): 2.0 min on 4 vCPUs (Intel Xeon).", "Together these used 29 vCPU-minutes."]}}